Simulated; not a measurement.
{"title": "On GaF₃(01-12) at its fivefold site, one Ga atom takes 3 CF₃COO in exchange for the surface's halide", "sort": "ligand exchange", "process": "A model of a step in thermal atomic layer etching. Materials and reagents are varied systematically, so this pair needn't be a known or workable etch.", "surface": "GaF₃(01-12) at its fivefold site. The reacting atom is one of the top Ga atoms, chosen for its low coordination. It starts with 5 F as neighbours, of which no F is terminal.", "notation": "Each energy is that of its equation's right side less the left, so it's negative where energy is released. What isn't in square brackets is a gas.", "series": [{"series": "On fluorides and fluorinated surfaces, a metal atom takes 3 CF₃COO in exchange for the surface's halide", "what_changes": "the surface", "here": "GaF₃(01-12) at its fivefold site"}, {"series": "On GaF₃(01-12) at its fivefold site, one Ga atom takes 3 of an anionic ligand in exchange for the surface's halide", "what_changes": "the ligand", "here": "CF₃COO"}, {"series": "On GaF₃(01-12) at its fivefold site, one Ga atom takes one CF₃COO after another", "what_changes": "their number", "here": 3}, {"series": "On fluorides and fluorinated surfaces, a metal atom takes as many CF₃COO as its valence", "what_changes": "the surface", "here": "GaF₃(01-12) at its fivefold site"}], "method": {"slab": "The slab was cut from the crystal, at r²SCAN+rVV10's lattice, as a stoichiometric and nonpolar one whose ending the learned potential PET-MAD chose. Both its sides were relaxed in r²SCAN+rVV10 before its lowest atoms were held. For this record DFT relaxed all but the 56 held atoms of the slab's 192 (Ga₄₈F₁₄₄), in a periodic cell of 14.21 by 14.21 Å at 86° (2.01 nm²) that is 30 Å high.", "dft": "Plane-wave PAW DFT in our DFT code, with a cutoff of 570 eV (around which the plane waves fade out), the Γ point alone, Gaussian smearing of 0.02 eV and a dipole correction. Each gas is one molecule in a box, at the same cutoff. Structures were converged on r²SCAN+rVV10's own forces, to 0.03 eV/Å unless a doubt says otherwise, by our optimiser, in which a learned potential only chooses the next point. Each energy is then a single point with a search for lower electronic states, magnetic ones included. The values in HSE06-D3(BJ), rev-vdW-DF2, RPBE and ωB97M-V are such single points on r²SCAN+rVV10's structures, and not those methods' own minima or saddles. RPBE has no dispersion term, so can put a state that dispersion binds, as it does a large adsorbed molecule, far too high.", "search": "Each changed surface was searched with the potential PET-MAD-S 1.6, learned from r²SCAN without spin, with D3(BJ) added, in 432 to 528 relaxations from random starts, short hot dynamics, ligands placed anew and hops of anions. Only forms in which every ligand is whole and bonded to the reacting atom, and no other metal atom has moved by over 1.6 Å, were counted. Those counts include a deeper search, from new starts and with more moves of anions, for the surface with 2 CF₃COO on its Ga atom and 2 F fewer, the surface with 3 CF₃COO on its Ga atom and 3 F fewer and the surface without its Ga atom and 3 F. The vacancy was also searched without the limit on moves. More starts were then made from these states' forms and their relatives' (with other ligands, or more or fewer, on this slab or a like one), and most were first relaxed and ranked with a second learned potential. Such a start led DFT to the given form of [the surface without its Ga atom and 3 F, with its other metal atoms free to change sites]. This record's counts and times leave out that ranking, and the starts that weren't kept. Molecules' shapes and spins were searched with the learned potential OrbMol-v2. DFT relaxed the lowest one or few of each, and its own lowest is given. A lower form may exist.", "crystal": "The bulk crystal is GaF₃ in the space group R-3c, relaxed in r²SCAN+rVV10, with a 5×5×5 mesh of k-points."}, "known_errors": ["This sort missed our check against the temperatures at which chlorosilanes and TiCl₄ begin to etch fluoride powders, which tests only an order. Over 17 cases, the energy of an atom's whole removal from one flat face in r²SCAN+rVV10 put 28 of 38 like pairs (74%) in the measured order, where the mark was 75% and chance gives 50%. Those cases rest on seven slabs, and no other ligand or sort of surface was tested.", "A search with twice the effort and another seed led DFT to a form of one of the changed surfaces over 0.1 eV lower in 11 of 46 repeated cases (by up to 1.33 eV). Those repeats were made without any deeper search. On halides, slabs with 1.5 to 2.1 times the atoms changed 12 cases' energies by 0.076 eV on average (2.1% of their mean size), and by at most 0.22. VASP, on the same structures and where it found the same total moments, changed 26 cases' energies by 0.035 eV on average (1.3% of their mean size), and by at most 0.18. A finer k-mesh changed 24 cases' energies by 0.007 eV on average (0.2% of their mean size), and by at most 0.08.", "With two or more ligands on the atom, one search alone can miss a far lower form. ", "Molecules and crystals passed our check of the changes between like cases, against measured or tabulated enthalpies, which include the vibrations that these energies lack. r²SCAN+rVV10's mean errors, with their shares of the enthalpies' mean size, were 0.17 eV (5%) for 19 sublimations of halides, 0.10 eV (9%) for 13 gaseous dimers and adducts, 0.31 eV (33%) for 9 gas reactions that each exchange two to four F for Cl (half of it from InF₃ alone) and 0.33 eV (35%) for 4 reactions that form gaseous acetylacetonates. In the first two groups its values mostly lie above the enthalpies. On r²SCAN+rVV10's structures the four shares were 4, 8, 50 and 52% in HSE06-D3(BJ); 11, 10, 39 and 46% in rev-vdW-DF2; 43, 42, 41 and 53% in RPBE; 4, 5, 35 and 24% in ωB97M-V.", "Energies are electronic ones, extrapolated to no smearing, with no zero-point, thermal or entropy terms and no spin–orbit coupling. They hold for this slab and coverage, and the slab's size wasn't varied for this case.", "These are differences between minima. No barrier was calculated, nor any decomposition of the ligands, and each gas is the one written molecule, though some would condense or form larger ones."], "values": [{"quantity": "energy to take up the last ligand from its acid", "definition": "[the surface with 2 CF₃COO on its Ga atom and 2 F fewer] + CF₃COOH → [the surface with 3 CF₃COO on its Ga atom and 3 F fewer] + HF", "eV": {"r²SCAN+rVV10": 0.52, "HSE06-D3(BJ)": 0.84, "rev-vdW-DF2": 0.71, "RPBE": 1.75, "ωB97M-V": 0.53}, "agreement": "The 4 methods with dispersion agree on the sign, and span 0.32 eV, or 62% of r²SCAN+rVV10's value. RPBE, without dispersion, has the same sign as r²SCAN+rVV10."}, {"quantity": "energy for the atom to leave with its ligands", "definition": "[the surface with 3 CF₃COO on its Ga atom and 3 F fewer] → [the surface without its Ga atom and 3 F] + Ga(CF₃COO)₃", "eV": {"r²SCAN+rVV10": 4.95, "HSE06-D3(BJ)": 3.83, "rev-vdW-DF2": 3.52, "RPBE": -0.13, "ωB97M-V": 4.82}, "agreement": "The 4 methods with dispersion agree on the sign, and span 1.43 eV, or 29% of r²SCAN+rVV10's value. RPBE, without dispersion, has the opposite sign to r²SCAN+rVV10."}, {"quantity": "energy for the atom to leave as its plain halide", "definition": "[the starting surface] → [the surface without its Ga atom and 3 F] + GaF₃", "eV": {"r²SCAN+rVV10": 4.76, "HSE06-D3(BJ)": 4.23, "rev-vdW-DF2": 3.73, "RPBE": 2.28, "ωB97M-V": 4.55}, "agreement": "The 4 methods with dispersion agree on the sign, and span 1.03 eV, or 22% of r²SCAN+rVV10's value. RPBE, without dispersion, has the same sign as r²SCAN+rVV10."}, {"quantity": "energy of the whole removal from this site", "definition": "[the starting surface] + 3 CF₃COOH → [the surface without its Ga atom and 3 F] + Ga(CF₃COO)₃ + 3 HF", "eV": {"r²SCAN+rVV10": 4.2, "HSE06-D3(BJ)": 3.8, "rev-vdW-DF2": 3.37, "RPBE": 2.34, "ωB97M-V": 4.08}, "agreement": "The 4 methods with dispersion agree on the sign, and span 0.83 eV, or 20% of r²SCAN+rVV10's value. RPBE, without dispersion, has the same sign as r²SCAN+rVV10."}, {"quantity": "energy of the vacancy's healing", "definition": "[the surface without its Ga atom and 3 F] → [the surface without its Ga atom and 3 F, with its other metal atoms free to change sites]", "eV": {"r²SCAN+rVV10": -1.06, "HSE06-D3(BJ)": -1.05, "rev-vdW-DF2": -1.06, "RPBE": -1.36, "ωB97M-V": -1.1}, "agreement": "The 4 methods with dispersion agree on the sign, and span 0.05 eV, or 5% of r²SCAN+rVV10's value. RPBE, without dispersion, has the same sign as r²SCAN+rVV10."}, {"quantity": "energy of the whole removal from the bulk crystal", "definition": "[one Ga atom's share of the bulk crystal] + 3 CF₃COOH → Ga(CF₃COO)₃ + 3 HF", "eV": {"r²SCAN+rVV10": 2.37, "HSE06-D3(BJ)": 2.1, "rev-vdW-DF2": 1.85, "RPBE": 1.19, "ωB97M-V": 2.28}, "agreement": "The 4 methods with dispersion agree on the sign, and span 0.52 eV, or 22% of r²SCAN+rVV10's value. RPBE, without dispersion, has the same sign as r²SCAN+rVV10."}], "notes": ["In the search for the surface with 2 CF₃COO on its Ga atom and 2 F fewer, the learned potential met a form 1.02 eV below its own lowest, in which a ligand broke up or bonded to another atom than a metal's, and which DFT didn't calculate. That form was passed over, so the state may be metastable.", "In the search for the surface with 3 CF₃COO on its Ga atom and 3 F fewer, the learned potential met a form 1.69 eV below its own lowest, in which a ligand was no longer bonded to the reacting atom, and which DFT didn't calculate. That form was passed over, so the state may be metastable.", "With 3 CF₃COO, 1 of the surface's own F has gone to a new site, and that state's energy includes this, on which the methods can differ much.", "The energies of leaving and removal are to the vacancy at the atom's own site. Adding the energy of healing gives them once its neighbours have moved."], "states": {"about": "All of these are r²SCAN+rVV10's, unless a key names another method. An atom's number is its place in the cell, and a bonded neighbour is any atom within about 1.3 times the sum of the covalent radii. A slab's gap and edges are those of the whole thin slab at its k-points, surface states and underside included, so they aren't the material's own. Where a molecule has no bound empty level, its LUMO is a state of its box. The dipole is the whole cell's, and is positive where its positive end is on top. Numbers differ from state to state. Positions are those of the reacting atom, its ligands and their bonded neighbours, or of the atoms around a vacancy, with the vacuum along +z.", "each": [{"state": "the starting surface", "formula": "Ga₄₈F₁₄₄", "bonded_neighbours_Å": {"Ga44": "F173 1.83, F96 1.84, F172 1.84, F171 1.85, F175 1.85"}, "bonds_that_tie_it_to_the_surface_Å": {"Ga44": [1.83, 1.84, 1.84, 1.85, 1.85]}, "bader_charges_e": {"Ga44": 2.23}, "gap_eV": {"r²SCAN+rVV10": 4.49, "HSE06-D3(BJ)": 6.03}, "band_edges_from_the_vacuum_eV": {"r²SCAN+rVV10": {"highest_filled": -10.25, "lowest_empty": -5.76}, "HSE06-D3(BJ)": {"highest_filled": -11.43, "lowest_empty": -5.4}}, "dipole_e_Å": 0.0, "positions_Å": "Ga44 1.17 7.77 14.68; F96 -0.48 7.32 15.37; F171 2.97 8.10 14.45; F172 1.01 9.45 15.44; F173 0.60 8.18 12.99; F175 1.55 5.98 14.48"}, {"state": "the surface with 2 CF₃COO on its Ga atom and 2 F fewer", "formula": "Ga₄₈C₄O₄F₁₄₈", "bonded_neighbours_Å": {"Ga44": "F171 1.86, F96 1.87, F172 1.90, F174 1.93, O191 1.94, O198 2.06"}, "bonds_that_tie_it_to_the_surface_Å": {"Ga44": [1.86, 1.87, 1.9, 1.93]}, "ligands'_bonds_to_metal_atoms_Å": ["CF₃COO: O191–Ga44 1.94, O197–Ga45 1.90", "CF₃COO: O198–Ga44 2.06, O198–Ga48 2.11, O204–Ga29 1.97"], "rise_from_its_starting_place_Å": 0.23, "bader_charges_e": {"Ga44": 2.2, "O191": -1.23, "O197": -1.24, "O198": -1.27, "O204": -1.2, "sum over the ligands": -1.32}, "gap_eV": {"r²SCAN+rVV10": 4.49, "HSE06-D3(BJ)": 5.91}, "dipole_e_Å": 0.47}, {"state": "the surface with 3 CF₃COO on its Ga atom and 3 F fewer", "formula": "Ga₄₈C₆O₆F₁₅₀", "other_starts_relaxed_by_dft_lie_higher_by_eV": [0.09, 0.43, 0.43, 0.53], "bonded_neighbours_Å": {"Ga44": "F180 1.89, F171 1.90, F173 1.91, O190 1.94, O204 2.01, O197 2.10"}, "bonds_that_tie_it_to_the_surface_Å": {"Ga44": [1.89, 1.9, 1.91]}, "ligands'_bonds_to_metal_atoms_Å": ["CF₃COO: O190–Ga44 1.94, O196–Ga45 1.94", "CF₃COO: O197–Ga44 2.10, O197–Ga48 2.12, O203–Ga29 1.98", "CF₃COO: O204–Ga44 2.01, O210–Ga46 1.89"], "rise_from_its_starting_place_Å": 0.34, "bader_charges_e": {"Ga44": 2.17, "O190": -1.25, "O196": -1.22, "O197": -1.27, "O203": -1.2, "O204": -1.25, "O210": -1.23, "sum over the ligands": -2.02}, "gap_eV": {"r²SCAN+rVV10": 4.05, "HSE06-D3(BJ)": 5.56}, "band_edges_from_the_vacuum_eV": {"r²SCAN+rVV10": {"highest_filled": -9.08, "lowest_empty": -5.03}, "HSE06-D3(BJ)": {"highest_filled": -10.22, "lowest_empty": -4.67}}, "dipole_e_Å": 0.83, "positions_Å": "Ga29 -2.01 11.19 14.92; Ga44 1.33 7.79 15.02; Ga45 0.98 4.32 14.94; Ga46 4.80 7.84 14.96; Ga48 1.52 11.53 14.88; F171 0.66 8.11 13.28; F173 1.69 6.01 14.41; F180 3.02 8.34 14.40; O190 -0.23 7.15 15.97; C191 -0.21 6.15 16.76; C192 -1.07 6.30 18.05; F193 -1.87 7.37 17.93; F194 -1.80 5.25 18.33; F195 -0.22 6.50 19.07; O196 0.46 5.11 16.64; O197 0.79 9.71 15.68; C198 0.06 10.16 16.67; C199 0.64 10.10 18.11; F200 0.21 8.97 18.68; F201 1.98 10.07 18.08; F202 0.23 11.12 18.83; O203 -1.07 10.65 16.57; O204 2.22 7.50 16.80; C205 3.32 7.80 17.31; C206 3.50 7.54 18.83; F207 2.34 7.37 19.45; F208 4.15 8.55 19.40; F209 4.23 6.42 18.95; O210 4.36 8.24 16.75"}, {"state": "CF₃COOH", "formula": "C₂HO₂F₃", "bonded_neighbours_Å": {"H1": "O2 0.97"}, "bader_charges_e": {"H1": 0.61, "O8": -1.18}}, {"state": "HF", "formula": "HF", "bonded_neighbours_Å": {"H1": "F2 0.92"}, "bader_charges_e": {"H1": 0.72, "F2": -0.72}}, {"state": "the surface without its Ga atom and 3 F", "formula": "Ga₄₇F₁₄₁", "other_starts_relaxed_by_dft_lie_higher_by_eV": [0.08, 0.1, 0.12, 0.19], "bonded_neighbours_Å": {"F170": "Ga40 1.77", "F172": "Ga44 1.72", "F95": "Ga15 1.73", "Ga47": "F180 1.72, F158 1.84, F173 1.89, F166 1.92, F76 1.93", "Ga44": "F172 1.72, F168 1.85, F169 1.89, F98 1.91, F171 1.92", "Ga45": "F179 1.72, F140 1.83, F127 1.86, F148 1.94, F167 1.97", "Ga31": "F174 1.86, F138 1.87, F141 1.90, F139 1.91, F137 1.92, F140 1.94"}, "gap_eV": {"r²SCAN+rVV10": 4.33, "HSE06-D3(BJ)": 5.87}, "dipole_e_Å": 0.64, "positions_Å": "Ga31 8.52 7.81 14.83; Ga44 1.09 4.17 14.93; Ga45 5.00 7.67 15.12; Ga47 1.45 11.27 14.92; F95 12.64 7.85 16.36; F170 0.66 8.26 12.97; F172 1.39 5.84 15.25"}, {"state": "Ga(CF₃COO)₃", "formula": "GaC₆O₆F₉", "bonded_neighbours_Å": {"Ga1": "O15 2.01, O16 2.01, O8 2.01, O2 2.02, O22 2.02, O9 2.02, C17 2.32, C3 2.32, C10 2.32"}, "bader_charges_e": {"Ga1": 1.99, "O2": -1.2, "O8": -1.2, "O9": -1.2, "O15": -1.2, "O16": -1.2, "O22": -1.2}, "homo_lumo_gap_eV": {"r²SCAN+rVV10": 5.99, "HSE06-D3(BJ)": 7.41}, "positions_Å": "Ga1 8.67 10.11 8.92; O2 7.76 11.68 9.79; C3 7.58 10.94 10.79; C4 6.91 11.49 12.06; F5 7.86 11.85 12.93; F6 6.17 12.56 11.78; F7 6.14 10.57 12.62; O8 7.99 9.75 10.78; O9 7.10 9.38 7.87; C10 7.76 8.31 7.76; C11 7.18 7.10 7.01; F12 6.03 7.40 6.42; F13 6.99 6.10 7.88; F14 8.05 6.69 6.08; O15 8.91 8.22 8.28; O16 10.58 10.57 9.33; C17 10.63 11.09 8.18; C18 11.94 11.76 7.72; F19 12.10 12.90 8.41; F20 12.97 10.96 7.97; F21 11.90 12.05 6.43; O22 9.62 11.07 7.43"}, {"state": "GaF₃", "formula": "GaF₃", "bonded_neighbours_Å": {"Ga1": "F4 1.72, F2 1.72, F3 1.72"}, "bader_charges_e": {"Ga1": 2.07, "F4": -0.69}}, {"state": "the surface without its Ga atom and 3 F, with its other metal atoms free to change sites", "formula": "Ga₄₇F₁₄₁", "other_starts_relaxed_by_dft_lie_higher_by_eV": [0.74, 0.94, 0.95, 1.15, 1.26], "bonded_neighbours_Å": {"F172": "Ga45 1.95, Ga44 1.96", "Ga45": "F95 1.85, F170 1.86, F169 1.90, F172 1.95, F97 1.98, F96 1.99", "F169": "Ga45 1.90, Ga47 1.97", "F170": "Ga45 1.86, Ga40 1.89", "F95": "Ga45 1.85, Ga15 1.92", "Ga15": "F174 1.71, F179 1.89, F99 1.90, F177 1.91, F95 1.92", "Ga31": "F139 1.72, F138 1.84, F137 1.90, F166 1.91, F127 2.01", "Ga16": "F102 1.85, F101 1.87, F100 1.89, F177 1.90, F99 1.91, F98 1.93"}, "gap_eV": {"r²SCAN+rVV10": 4.44, "HSE06-D3(BJ)": 5.98}, "dipole_e_Å": 0.3}]}, "run_times": ["r²SCAN+rVV10 relaxation in our DFT code, with the learned potential PET-MAD choosing the steps, 18 runs (188 to 210 atoms): 59 to 362 s each on 16 vCPUs (AMD EPYC, AMD EPYC 9755, Intel Xeon).", "r²SCAN+rVV10 single point in our DFT code, with a search for lower electronic states, 18 runs (188 to 210 atoms): 98 to 427 s each on 16 vCPUs (AMD EPYC, AMD EPYC 9755, Intel Xeon, Intel Xeon 6975P-C).", "search for low forms with the learned potential PET-MAD and D3(BJ), 9 runs (188 to 210 atoms): 1,900 to 7,083 s each on 16 vCPUs (AMD EPYC, Intel Xeon).", "search for low forms with the learned potential PET-MAD and D3(BJ) (192 atoms): 2,441 s on 32 vCPUs (Intel Xeon).", "rev-vdW-DF2 single point in our DFT code, with a search for lower electronic states, 5 runs (188 to 210 atoms): 71 to 315 s each on 16 vCPUs (AMD EPYC, AMD EPYC 9755, Intel Xeon).", "RPBE single point in our DFT code, with a search for lower electronic states, 5 runs (188 to 210 atoms): 50 to 176 s each on 16 vCPUs (AMD EPYC, AMD EPYC 9755).", "HSE06-D3(BJ) single point in our DFT code, with a search for lower electronic states, 2 runs (188 to 192 atoms): 20 to 21 s each on one H200.", "ωB97M-V single point in our DFT code, with a search for lower electronic states (192 atoms): 58 s on one H200.", "HSE06-D3(BJ) single point in our DFT code, with a search for lower electronic states, 3 runs (188 to 210 atoms): 21 to 33 s each on one H100.", "ωB97M-V single point in our DFT code, with a search for lower electronic states, 4 runs (188 to 210 atoms): 59 to 67 s each on one H100.", "search for a molecule's low forms with the learned potential OrbMol-v2, 4 runs (2 to 22 atoms): 16 to 64 s each on 8 vCPUs (AMD EPYC).", "r²SCAN+rVV10 relaxation of a molecule in our DFT code, with the learned potential OrbMol-v2 choosing the steps, 4 runs (2 to 22 atoms): 12 to 51 s each on 16 vCPUs (AMD EPYC, Intel Xeon).", "r²SCAN+rVV10 single point of a molecule in our DFT code, with a search for lower electronic states, 3 runs (2 to 8 atoms): 29 to 38 s each on 8 vCPUs (AMD EPYC).", "rev-vdW-DF2 single point of a molecule in our DFT code, with a search for lower electronic states, 3 runs (2 to 8 atoms): 18 to 27 s each on 8 vCPUs (AMD EPYC).", "RPBE single point of a molecule in our DFT code, with a search for lower electronic states, 3 runs (2 to 8 atoms): 9 to 14 s each on 8 vCPUs (AMD EPYC).", "HSE06-D3(BJ) single point of a molecule in our DFT code, with a search for lower electronic states (8 atoms): 15 s on one H200.", "ωB97M-V single point of a molecule in our DFT code, with a search for lower electronic states (8 atoms): 19 s on one H200.", "HSE06-D3(BJ) single point of a molecule in our DFT code, with a search for lower electronic states, 2 runs (2 to 4 atoms): 19 to 23 s each on 8 vCPUs (AMD EPYC).", "ωB97M-V single point of a molecule in our DFT code, with a search for lower electronic states, 2 runs (2 to 4 atoms): 61 to 66 s each on 8 vCPUs (AMD EPYC).", "r²SCAN+rVV10 single point of a molecule in our DFT code, with a search for lower electronic states (22 atoms): 125 s on 16 vCPUs (Intel Xeon).", "rev-vdW-DF2 single point of a molecule in our DFT code, with a search for lower electronic states (22 atoms): 34 s on 16 vCPUs (AMD EPYC).", "RPBE single point of a molecule in our DFT code, with a search for lower electronic states (22 atoms): 31 s on 16 vCPUs (Intel Xeon).", "HSE06-D3(BJ) single point of a molecule in our DFT code, with a search for lower electronic states (22 atoms): 168 s on 16 vCPUs (AMD EPYC).", "ωB97M-V single point of a molecule in our DFT code, with a search for lower electronic states (22 atoms): 189 s on 16 vCPUs (AMD EPYC).", "r²SCAN+rVV10 single point of the bulk crystal in our DFT code, with a search for lower electronic states (8 atoms): 5 s on 16 vCPUs (AMD EPYC).", "rev-vdW-DF2 single point of the bulk crystal in our DFT code, with a search for lower electronic states (8 atoms): 5 s on 16 vCPUs (AMD EPYC).", "RPBE single point of the bulk crystal in our DFT code, with a search for lower electronic states (8 atoms): 4 s on 16 vCPUs (AMD EPYC).", "HSE06-D3(BJ) single point of the bulk crystal in our DFT code, with a search for lower electronic states (8 atoms): 56 s on 16 vCPUs (AMD EPYC).", "ωB97M-V single point of the bulk crystal in our DFT code, with a search for lower electronic states (8 atoms): 18 s on one H200."]}